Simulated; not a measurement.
{"material": "amorphous Ge₃₆Sb₁₈Si₁₅Se₃₁", "nominal_atomic_percent": {"Ge": 36.0, "Sb": 18.0, "Se": 31.0, "Si": 15.0}, "how_its_cells_were_made": "A learned potential (a NEP) cooled 6 melts of about 100 atoms (starting temperature 1200 K) at 0.7 K/ps, under 0.3 GPa, and another, PET-MAD, annealed them. VASP, in r²SCAN+rVV10 without spin, then relaxed each glass's atoms and volume at 0 K. The melts were cooled under a load, which was chosen to bring six trial glasses near their measured densities. So fast a quench leaves more disorder than a real glass has, and the composition may really crystallise or unmix.", "cell": "Number 5 of 6. One cell's values scatter about the glass's.", "atoms_in_the_cell": {"Ge": 36, "Sb": 18, "Se": 31, "Si": 15}, "structure": {"method": "A learned potential's quench, last relaxed in r²SCAN+rVV10 by our DFT code.", "cubic_cell_side_angstrom": 13.889, "positions_angstrom": {"Ge": [[10.55, 4.76, 0.06], [2.72, 9.07, 1.5], [9.38, 8.56, 7.59], [8.05, 7.36, 3.98], [6.73, 3.57, 2.84], [6.67, 9.37, 3.62], [8.1, 13.69, 2.62], [2.48, 5.24, 13.17], [10.96, 5.79, 7.79], [0.88, 4.8, 1.05], [7.97, 11.03, 4.89], [6.97, 9.95, 1.22], [7.52, 10.09, 7.13], [11.81, 9.11, 6.86], [1.92, 6.4, 9.8], [10.17, 10.64, 3.81], [5.16, 6.49, 1.54], [4.48, 6.24, 9.7], [8.39, 2.12, 1.78], [12.3, 1.69, 1.45], [7.46, 11.62, 8.98], [13.34, 7.58, 12.7], [12.01, 13.83, 3.14], [12.44, 10.61, 4.84], [4.49, 9.02, 4.63], [6.64, 12.43, 1.05], [0.09, 12.71, 4.28], [4.7, 2.52, 1.82], [10.18, 12.49, 2.23], [12.11, 3.11, 4.76], [5.81, 6.69, 7.61], [6.15, 3.95, 12.68], [7.9, 2.22, 13.22], [0.92, 6.45, 6.27], [3.4, 7.3, 3.07], [8.63, 6.32, 0.3]], "Sb": [[2.07, 7.69, 12.19], [12.58, 6.25, 0.95], [13.22, 9.31, 9.22], [6.81, 10.84, 11.39], [4.73, 3.67, 10.45], [8.4, 6.31, 6.52], [10.37, 8.16, 2.96], [12.14, 6.87, 10.36], [9.54, 8.23, 10.31], [4.97, 8.62, 13.88], [10.33, 12.46, 13.48], [1.66, 5.27, 3.58], [1.92, 3.41, 11.32], [5.0, 9.21, 7.29], [6.04, 7.85, 11.26], [7.58, 13.41, 12.62], [9.34, 8.92, 0.4], [10.03, 3.23, 11.84]], "Se": [[10.8, 10.61, 10.47], [10.62, 1.17, 4.64], [0.65, 11.72, 7.63], [1.05, 4.27, 7.54], [1.56, 8.21, 8.15], [6.14, 2.88, 8.36], [2.62, 0.6, 9.02], [3.42, 11.22, 4.6], [0.91, 12.11, 1.86], [12.3, 6.81, 5.95], [1.38, 1.63, 3.1], [7.25, 13.3, 4.83], [7.31, 3.28, 5.2], [13.72, 8.89, 3.45], [4.42, 5.55, 6.01], [11.08, 3.38, 7.16], [8.68, 5.21, 10.36], [3.27, 11.33, 10.43], [10.85, 12.38, 7.01], [10.52, 4.67, 3.66], [4.24, 12.8, 1.0], [12.94, 9.88, 13.53], [5.85, 13.19, 8.18], [13.86, 1.08, 6.55], [10.19, 0.25, 10.12], [13.79, 12.78, 11.2], [3.66, 2.05, 5.58], [5.01, 0.62, 11.71], [11.51, 0.94, 13.2], [1.81, 1.52, 13.16], [13.07, 2.38, 10.06]], "Si": [[13.21, 2.88, 7.83], [1.55, 12.57, 9.6], [3.15, 3.07, 3.55], [10.5, 3.24, 1.9], [3.15, 11.31, 2.35], [0.41, 9.85, 1.46], [0.66, 2.42, 1.06], [7.44, 5.87, 12.16], [12.47, 0.19, 9.87], [4.46, 4.5, 0.42], [9.81, 12.15, 9.09], [4.4, 13.32, 9.95], [7.31, 5.85, 2.28], [12.86, 13.28, 7.71], [5.3, 3.45, 6.3]]}}, "density": {"method": "The volume that VASP's r²SCAN+rVV10 gave after the learned potential's quench.", "known_error": "It was about 4% under the measured density in 32 chalcogenide glasses and films.", "g_per_cm3": 4.76}, "thermal_conductivity": {"method": "Calculated by the harmonic theory of Allen and Feldman, in r²SCAN+rVV10 without spin, by our plane-wave PAW DFT code. That relaxed the cell's atoms again at its volume, to 0.003 eV/Å, and found its force constants by perturbation theory, at 300 eV and Γ. They were interpolated to 4×4×4 wavevectors. The long-ranged forces of the Born charges are left out in this cell, where the filled and empty levels at that k-point, which may be a defect's, lie within 0.5 eV, and the levels there are smeared by 0.05 eV. A mode's diffusivity sums its couplings to the others by the heat flux, and we gave that sum's delta function a Gaussian's standard deviation of 0.48 meV, which is four spacings of the lower half of the modes. The modes have Bose–Einstein statistics, and the structure is frozen at every temperature. Anharmonicity, the long free paths of sound waves, any electrons' heat and a film's interfaces are left out.", "known_error": "It usually reads low, and it failed its check on changes. For about 35 chalcogenide glasses and films at room temperature, it gave a median of about 0.75 of the measured value, and 0.6 to 1.15 for eight in ten. Most bulk selenides read about 0.7, as did Ge₂Sb₂Te₅, the best-measured film, while one laboratory's films and two Te-rich glasses mostly read high. It followed the changes among bulk Ge–Ga–Se glasses, but among like tellurides it did worse than assuming none. Other temperatures are unchecked, and many such glasses soften or crystallise below 600 K.", "cautions": ["Some of these results are doubtful; see the notes after them."], "at_300_k_w_per_m_k": 0.192, "along_x_y_and_z_at_300_k_w_per_m_k": [0.21, 0.193, 0.172], "by_temperature_w_per_m_k": {"100 K": 0.171, "150 K": 0.183, "200 K": 0.188, "250 K": 0.191, "300 K": 0.192, "400 K": 0.194, "500 K": 0.194, "600 K": 0.195}, "notes_on_the_results": {"cautions": ["In this cell, some interpolated modes away from Γ are imaginary, and are left out.", "It had an imaginary mode of 5.4 cm⁻¹ at Γ, and was pushed along that and relaxed again."]}}, "run_times": ["r²SCAN+rVV10 relaxation, perturbation theory and Allen–Feldman sums in our DFT code (100 atoms): 1,592 s on 16 vCPUs (AMD EPYC)."]}